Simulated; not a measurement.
{"step": "BHCl* → BCl* + H*", "face": "Rh(100)", "about": "Part of a network of reactions for the thermal atomic layer deposition of Rh on itself. The slab was cut from the crystal at rev-vdW-DF2's lattice (a = 3.811 Å), and is 7.6 Å thick, with its lowest 60% of atoms held. In rev-vdW-DF2 its surface energy is 14% above that of the lowest face that was tried, (111). In rev-vdW-DF2's tests of this slab with Cl, CO and an adatom, a finer k-mesh than the energies' moved an energy of adsorption by up to 0.01 eV (0.6%), a wider cell (where the site was the same) by 0.007 eV (0.4%), and more held layers by 0.02 eV (1.1%), where the percentages are of those energies' mean size.", "method": "Plane-wave PAW DFT in our DFT code. rev-vdW-DF2 made the structures and vibrations, from starts that learned potentials proposed, and r²SCAN+rVV10, optB88-vdW and RPBE are single points on those structures. optB88-vdW is close kin to rev-vdW-DF2, so their agreement shows little, and RPBE has no dispersion, so it binds large fragments too weakly. A star marks what is adsorbed. Each fragment is alone in its cell on a clean face, where a film that grows is crowded and rough. Energies are electronic, with no zero-point energy unless they say so. The slab is Rh80, with its lowest 48 atoms held, in a cell of 1.16 nm² by 22.5 Å, with a dipole correction. Its k-mesh is 2×2 shifted for structures and 3×3 for energies, which are extrapolated from a Gaussian smearing of 0.2 eV. Each energy had a search for lower electronic states. rev-vdW-DF2's also tested for a magnet, and the other methods have spin only where it found one. Wavenumbers are with the slab held still, so by the reduced mass the stretch of a bond to one of its atoms is too low, by up to about half where that atom is much the lighter. Reactants and products are each at their lowest found, and apart, from runs that aren't among those timed here. Atoms count as bonded within 1.22 times the sum of their covalent radii plus 0.1 Å, and hollows of different stacking aren't told apart.", "search": "The learned potential PET-MAD began 18 scans and 40 guesses with the bonds half made, and refined the lowest, which it also tried at 24 other places. Another learned potential climbed from 32 copies of the lowest tops. DFT tried 3 of the lowest paths, and a lower one may exist. Moves between sites and conformers are taken to be faster than the step. One calculator jumped between all these structures, which is the likely cause of any warning on its trajectory's energy.", "known_errors": ["Against 15 barriers of small molecules on Ru, Rh, Ir and NiAl, derived from measurements (three are those of functionals that match molecular beams, one of them RPBE), the mean absolute error was 0.41 eV (46% of the mean size) in rev-vdW-DF2, 0.50 (55%) in r²SCAN+rVV10, 0.35 (39%) in optB88-vdW and 0.16 (18%) in RPBE. On average rev-vdW-DF2 put the 7 from the gas 0.56 eV (77%) too low, the 5 splittings on the surface 0.29 eV (31%) too low and the 3 recombinations 0.28 eV (22%) too high. In rev-vdW-DF2, 29 differences between them of over 0.2 eV (0.87 on average) were 58% off, and 86% had the right sign. So rev-vdW-DF2 missed our pass mark (0.2 eV and 25%, with differences under 50% off and 85% right in sign). RPBE met it. Trends between faces are barely tested. No measured case had a halogen, a precursor or a large ligand, or was on Mo or a silicide.", "A random 162 steps were searched again on PET-MAD alone, about three times as hard and from another seed. In rev-vdW-DF2 its top was over 0.1 eV lower (about 14% of a typical barrier) in 24, and that much higher in 11. Only 10 of the lower ones were converged saddles that lead to the products, and those were at most 0.5 eV lower.", "As a test of the program alone, VASP made r²SCAN+rVV10 single points on the same structures for 1099 steps of smaller fragments without spin. Its barriers differed from our DFT code's by a mean 0.004 eV (0.6% of their mean size), and by at most 0.03."], "outcome": "The top is a saddle that was converged on DFT's forces, with a negative curvature along its mode. DFT relaxations from its two sides gave the structures before and after it. Those could stop at 0.05 eV/Å, so either may be a shelf and no true minimum. The saddle's mode hardly changes the reacting B–H distance, so it's mainly another motion, such as a turn, a slide or an approach to the slab.", "top_above_the_reactants_eV": {"rev-vdW-DF2": 0.16, "r²SCAN+rVV10": 0.16, "optB88-vdW": 0.19, "RPBE": 0.15, "range": "0.04 eV, 24% of their mean size (0.03 eV without RPBE)"}, "reaction_energy_eV": {"rev-vdW-DF2": -0.92, "r²SCAN+rVV10": -0.99, "optB88-vdW": -0.84, "RPBE": -1.08, "range": "0.24 eV, 25% of their mean size (0.15 eV without RPBE)", "signs": "agree"}, "rates": {"about": "By transition-state theory, at kT/h over the highest in free energy of the top and the two sides, with no tunnelling, diffusion or count of equivalent paths. Where two fragments meet, a constant is per site, and is to be multiplied by both coverages. The adsorbate's atoms vibrate harmonically on a rigid slab, with imaginary modes and those under 50 cm⁻¹ raised to that, which understates the entropy of what is loosely bound.", "°C": [200, 300, 400], "forward": {"rev-vdW-DF2_zero_point_change_to_the_top_eV": -0.04, "rev-vdW-DF2_prefactor_over_the_top_at_300_°C_per_s": "1.1e+13", "log10_rate_constant_per_s": {"rev-vdW-DF2": [11.7, 12.0, 12.2], "r²SCAN+rVV10": [11.8, 12.0, 12.2], "optB88-vdW": [11.4, 11.7, 11.9], "RPBE": [11.8, 12.0, 12.2], "range": [0.4, 0.3, 0.3], "range_without_RPBE": [0.4, 0.3, 0.3]}}, "backward": {"rev-vdW-DF2_zero_point_change_to_the_top_eV": 0.02, "rev-vdW-DF2_prefactor_over_the_top_at_300_°C_per_s": "3.7e+12", "log10_rate_constant_per_s": {"rev-vdW-DF2": [0.7, 2.8, 4.3], "r²SCAN+rVV10": [0.1, 2.3, 3.8], "optB88-vdW": [1.3, 3.3, 4.7], "RPBE": [-0.9, 1.5, 3.1], "range": [2.2, 1.8, 1.6], "range_without_RPBE": [1.2, 1.0, 0.9]}}}, "in_rev-vdW-DF2": {"apart": {"BHCl*": "B to 2 Rh; Cl to 2 Rh", "BCl*": "B to 4 Rh", "H*": "H to 2 Rh"}, "along_the_path": {"before": {"eV_against_the_top_on_the_structures_mesh": -0.14, "parting_B1–H2_Å": 1.2, "bonded": "B to 2 Rh; Cl to 2 Rh"}, "top": {"eV_against_the_top_on_the_structures_mesh": 0.0, "parting_B1–H2_Å": 1.23, "bonded": "B to 2 Rh; Cl to 2 Rh"}, "after": {"eV_against_the_top_on_the_structures_mesh": -1.05, "parting_B1–H2_Å": 3.05, "bonded": "B to 4 Rh; H to 2 Rh"}}, "at_the_top": {"bonds_to_the_slab_Å": {"B1–Rh(s)": [2.06, 2.08], "Cl3–Rh(s)": [2.49, 2.53]}, "own_bonds_Å": {"B1–H2": 1.23, "B1–Cl3": 1.9}, "bader_charge_e": -0.05, "bader_charges_e": {"B1": 0.98, "H2": -0.48, "Cl3": -0.54}, "work_function_eV": {"clean": 5.37, "with_it": 5.21}, "d_band_centre_of_the_bonded_atoms_when_clean_eV": -1.69, "largest_move_of_a_slab_atom_Å": 0.1, "wavenumbers_cm-1": "353i 76 116 185 344 356 563 757 2323", "structure_Å": "B1 0.00 0.00 1.44; H2 -0.48 -0.77 2.27; Cl3 0.08 1.77 2.13; Rh(s) -1.36 -0.81 0.08; Rh(s) 1.35 -0.77 0.08; Rh(s) -1.38 1.92 0.07; Rh(s) 1.45 1.92 0.06"}}, "run_times": ["a search for a fragment's poses with the learned potential PET-MAD (83 atoms): 322 s on 16 vCPUs (Intel Xeon).", "a search for a step's saddles with the learned potential PET-MAD (83 atoms): 941 s on 16 vCPUs (AMD EPYC).", "rev-vdW-DF2 search for a saddle and its ends in our DFT code, with the learned potential PET-MAD choosing the steps, 2 runs (83 atoms): 833 to 1,535 s each on 16 vCPUs (AMD EPYC).", "rev-vdW-DF2 relaxation of a slab in our DFT code (80 atoms): 67 s on 16 vCPUs (Intel Xeon).", "rev-vdW-DF2 single point on a slab in our DFT code, with a search for lower electronic states, 3 runs (80 to 83 atoms): 26 to 1,046 s each on 16 vCPUs (AMD EPYC, Intel Xeon).", "r²SCAN+rVV10 single point on a slab in our DFT code, with a search for lower electronic states, 2 runs (80 to 83 atoms): 276 to 309 s each on 16 vCPUs (Intel Xeon).", "optB88-vdW single point on a slab in our DFT code, with a search for lower electronic states, 2 runs (80 to 83 atoms): 58 to 98 s each on 16 vCPUs (AMD EPYC, Intel Xeon).", "RPBE single point on a slab in our DFT code, with a search for lower electronic states, 2 runs (80 to 83 atoms): 41 to 63 s each on 16 vCPUs (AMD EPYC, Intel Xeon).", "searches for saddles and their ends with a learned potential, and not DFT (83 atoms): 14 s on one shared H100.", "rev-vdW-DF2 force constants of an adsorbate by finite differences in our DFT code (83 atoms): 592 s on 16 vCPUs (Intel Xeon)."]}